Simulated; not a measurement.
{"material": "amorphous Sb₅₀Ge₁₃Te₂₀Se₁₇", "family": "selector and phase-change alloys", "design": {"base": "Sb", "second": "Ge", "second_percent": 13, "third": "Se", "third_percent": 17, "fourth": "Te", "fourth_percent": 20}, "nominal_atomic_percent": {"Ge": 13.0, "Sb": 50.0, "Se": 17.0, "Te": 20.0}, "method": "One cell of this glass, which learned potentials quenched from the melt and DFT then relaxed. One cell's values scatter about the glass's. The melts were cooled under a load, which was chosen to bring six trial glasses near their measured densities. So fast a quench leaves more disorder than a real glass has, and the composition may really crystallise or unmix. VASP then calculated the cells in r²SCAN+rVV10 at one k-point, without spin. A cell counts as relaxed if no force is over 0.15 eV/Å. A learned potential proposes how the ions follow a strain or a field, and directions in which it slides are pinned. That can leave one cell's modulus a fifth too high. The moduli are Voigt's averages, an upper bound. Neighbours are counted within 0.4 Å of the sum of their covalent radii but not across four-membered rings, and their means are over the atoms. The mean bond length averages each kind of bond's median. The formation energy is from the elements' crystals and molecules, whose runs had their own cutoff and k-meshes, with no correction. The electrons' responses are plain r²SCAN's. The spectrum is of independent electrons on a finer mesh, with the empty bands raised by HSE06's shift. Tauc's line is fitted where α is 100,000 to 400,000 per cm. The index is at 1550 nm, from that spectrum alone. The index leaves out the defects' absorption, below the Tauc gap or under 0.25 eV in r²SCAN. A nearly gapless cell's index can be a fifth from the others'.", "check_against_measurements": {"summary": "Against measurements on chalcogenide films and glasses, this method's mean error, and its root-mean-square error in a change, were: density 3% low and 4% (32 cases, and 1 with no value); Young's modulus 14% low and 20% (32 cases); index 7% high and 11% (18 cases); dielectric constant κ 4% high and 24% (8 cases, and 2 with no value); Tauc gap 22% low and 29% (27 cases). Over amorphous materials of all sorts, they were 1% high and 2% for 50 bond lengths, and 1% high and 13% for 53 coordination numbers. Between like materials the Tauc gap did no better than predicting no change. There were too few cases to judge dielectric constant κ. No formation energy or thermal conductivity was compared.", "properties": {"density": {"bar": "met", "least_change_taken_as_resolved": "10%"}, "Young's modulus": {"bar": "missed, with an error in a change of 20%, against a bar of 13% and 44% for predicting no change", "least_change_taken_as_resolved": "22%"}, "refractive index": {"bar": "missed, with an error in a change of 11%, against a bar of 3.5% and 22% for predicting no change", "least_change_taken_as_resolved": "13%"}, "mean bond length": {"bar": "missed, with an error in a change of 2.7% among films, against a bar of 2% and 22% for predicting no change", "least_change_taken_as_resolved": "4%"}, "mean coordination number": {"bar": "missed, with an error in a change of 13% (15% among films), against a bar of 10% and 69% for predicting no change", "least_change_taken_as_resolved": "17%"}}, "failed": {"Tauc gap, between like materials": "an error in a change of 29%, against a bar of 9% and 24% for predicting no change"}}, "atoms_in_the_cell": {"Ge": 13, "Sb": 50, "Se": 17, "Te": 20}, "density_g_per_cm3": 5.84, "youngs_modulus_gpa": 28.26, "mean_coordination": 2.82, "mean_bond_length_angstrom": 2.785, "formation_energy_ev_per_atom": 0.024, "refractive_index": 5.328, "tauc_gap_ev": 0.254, "bulk_modulus_gpa": 23.425, "shear_modulus_gpa": 10.878, "hse06_gap_between_levels_at_gamma_ev": 0.588, "failures": ["It gave no response to a field. Its gap in r²SCAN is under 0.25 eV, which is too narrow for a finite field."], "structure_from_the_learned_potential": {"cubic_cell_side_angstrom": 14.529, "positions_angstrom": {"Ge": [[1.271, 7.862, 8.155], [4.773, 7.609, 6.932], [0.723, 11.548, 3.986], [5.455, 1.087, 12.405], [1.368, 0.348, 6.016], [3.097, 4.592, 8.459], [3.153, 11.741, 12.819], [3.803, 6.006, 3.554], [5.612, 5.458, 14.147], [12.393, 12.862, 10.314], [10.0, 13.272, 5.815], [4.07, 9.924, 1.931], [9.576, 11.172, 7.081]], "Sb": [[12.182, 9.464, 4.127], [11.211, 12.159, 3.666], [0.971, 3.001, 10.853], [12.032, 11.147, 14.097], [8.221, 1.624, 3.277], [9.058, 6.886, 6.432], [13.265, 0.252, 5.572], [0.479, 11.356, 12.892], [12.623, 7.891, 0.222], [1.149, 9.092, 5.049], [13.635, 13.51, 3.012], [0.712, 7.82, 2.451], [7.67, 8.925, 3.885], [9.026, 14.447, 14.406], [3.086, 1.766, 13.803], [7.521, 13.841, 4.953], [10.625, 9.894, 11.885], [9.817, 12.441, 9.422], [6.241, 9.253, 14.146], [10.726, 1.393, 1.809], [10.1, 0.542, 8.117], [13.115, 6.217, 7.488], [0.356, 8.423, 12.805], [7.511, 3.597, 7.662], [10.378, 3.911, 0.374], [10.114, 8.447, 2.441], [11.594, 9.469, 6.936], [2.605, 14.397, 1.343], [7.819, 4.797, 2.847], [11.631, 13.634, 12.764], [7.227, 9.743, 7.15], [13.302, 3.039, 4.653], [4.366, 0.997, 3.35], [2.378, 2.488, 4.797], [10.377, 4.713, 7.857], [8.167, 3.96, 10.975], [10.37, 5.961, 3.96], [10.098, 7.457, 13.374], [6.76, 5.377, 5.508], [3.048, 11.659, 8.366], [1.845, 3.962, 1.091], [1.115, 0.437, 12.201], [13.568, 0.647, 14.201], [13.072, 8.79, 10.604], [12.192, 2.787, 12.827], [3.947, 6.989, 11.148], [6.899, 12.194, 10.336], [12.787, 2.754, 9.856], [4.435, 0.823, 8.369], [14.516, 11.218, 10.025]], "Se": [[12.979, 6.565, 4.977], [1.798, 0.417, 8.392], [3.675, 4.927, 12.688], [2.608, 6.292, 6.614], [1.333, 5.371, 3.528], [6.87, 0.392, 1.413], [7.528, 0.986, 7.263], [6.718, 7.159, 12.586], [4.709, 2.412, 10.387], [1.543, 6.329, 10.111], [4.361, 2.865, 6.682], [12.982, 0.265, 8.957], [0.661, 1.993, 2.275], [3.525, 9.12, 8.765], [3.925, 9.488, 12.941], [4.016, 12.639, 10.704], [6.729, 7.161, 2.102]], "Te": [[3.24, 7.331, 1.245], [5.768, 12.205, 7.316], [10.55, 5.658, 11.176], [3.915, 9.487, 4.646], [2.764, 12.865, 5.055], [9.672, 11.79, 1.212], [7.193, 9.447, 9.954], [6.867, 11.515, 3.059], [1.472, 10.76, 1.539], [4.647, 3.642, 2.091], [7.763, 11.464, 13.038], [14.378, 3.645, 7.263], [14.38, 4.522, 12.983], [4.692, 12.816, 0.076], [10.557, 3.031, 5.541], [12.595, 5.245, 1.539], [13.397, 11.61, 6.96], [7.118, 3.174, 13.522], [5.555, 5.845, 9.029], [9.316, 1.397, 10.994]]}}, "structure_relaxed_by_dft": {"cubic_cell_side_angstrom": 14.592, "positions_angstrom": {"Ge": [[1.199, 7.742, 7.889], [4.934, 7.495, 7.347], [0.815, 11.662, 4.052], [5.571, 1.058, 12.452], [1.529, 0.464, 5.939], [2.948, 4.51, 8.532], [3.224, 11.697, 12.842], [3.782, 5.938, 3.545], [5.554, 5.644, 14.057], [12.403, 12.87, 10.385], [10.146, 13.512, 5.786], [4.168, 9.992, 2.12], [9.709, 11.373, 6.991]], "Sb": [[12.233, 9.709, 4.08], [11.285, 12.4, 3.603], [1.023, 2.881, 10.866], [12.162, 11.13, 14.237], [7.989, 1.497, 3.277], [9.282, 7.034, 6.607], [13.445, 0.313, 5.614], [0.553, 11.19, 13.014], [12.661, 7.719, 0.313], [1.219, 9.15, 5.119], [13.806, 13.652, 3.051], [0.738, 7.856, 2.499], [7.577, 8.784, 3.906], [9.092, 14.57, 14.448], [3.13, 1.631, 13.851], [7.55, 13.783, 5.041], [10.9, 9.834, 11.931], [9.803, 12.674, 9.305], [6.336, 9.291, 14.164], [10.547, 1.557, 1.864], [10.071, 0.829, 8.186], [13.201, 6.23, 7.43], [0.404, 8.244, 12.929], [7.376, 3.845, 7.807], [9.923, 4.161, 0.672], [10.127, 8.59, 2.497], [11.74, 9.651, 6.916], [2.69, 14.409, 1.413], [7.991, 4.898, 2.919], [11.727, 13.588, 12.853], [7.374, 9.955, 7.05], [13.344, 3.051, 4.554], [4.528, 1.157, 3.261], [2.597, 2.644, 4.789], [10.319, 4.561, 7.714], [8.133, 4.041, 10.974], [10.431, 6.147, 4.04], [10.204, 7.413, 13.338], [6.774, 5.869, 5.814], [2.63, 11.707, 8.575], [1.952, 3.89, 0.858], [1.216, 0.307, 12.179], [13.764, 0.511, 14.149], [13.264, 8.638, 10.668], [12.205, 2.637, 13.006], [3.025, 7.064, 11.35], [6.967, 12.095, 10.299], [12.812, 2.652, 10.176], [4.556, 0.803, 8.422], [14.589, 11.195, 10.174]], "Se": [[13.095, 6.661, 4.962], [1.907, 0.493, 8.331], [3.509, 4.902, 12.777], [2.825, 6.251, 6.631], [1.351, 5.424, 3.458], [6.858, 0.299, 1.261], [7.634, 1.243, 7.157], [6.747, 7.239, 12.532], [4.818, 2.386, 10.464], [1.074, 6.064, 9.854], [4.523, 2.874, 6.805], [13.069, 0.238, 9.144], [0.882, 2.062, 2.432], [3.063, 9.171, 8.979], [4.309, 9.575, 12.566], [3.879, 12.737, 10.718], [6.856, 7.073, 1.912]], "Te": [[3.289, 7.461, 1.28], [5.684, 12.2, 7.458], [10.639, 5.609, 11.193], [3.969, 9.435, 4.818], [2.895, 12.992, 5.057], [9.693, 11.947, 1.208], [7.47, 9.383, 9.815], [6.837, 11.477, 3.237], [1.588, 10.825, 1.631], [4.768, 3.692, 1.929], [7.943, 11.367, 13.101], [14.424, 3.654, 7.139], [14.465, 4.36, 13.029], [4.731, 12.819, 0.049], [10.546, 3.013, 5.351], [12.466, 5.159, 1.575], [13.64, 11.716, 7.071], [7.01, 3.281, 13.535], [5.144, 5.938, 9.575], [9.227, 1.434, 10.982]]}}, "run_times": ["melt and quench on a learned NEP in LAMMPS, and an anneal on PET-MAD-S 1.6, 6 runs (100 atoms): 942 to 1,284 s each on 4 vCPUs (AMD EPYC, Intel Xeon).", "r²SCAN+rVV10 relaxation in VASP, 6 runs (100 atoms): 536 to 2,963 s each on 16 vCPUs (AMD EPYC, Intel Xeon).", "r²SCAN response to a field in VASP, with no result, 2 runs: 76 to 105 s each on 16 vCPUs (AMD EPYC, Intel Xeon).", "r²SCAN+rVV10 elastic constants in VASP, 6 runs (100 atoms): 945 to 1,601 s each on 16 vCPUs (AMD EPYC, Intel Xeon).", "HSE06 levels in VASP, 4 runs (100 atoms): 183 to 503 s each on 16 vCPUs (AMD EPYC, Intel Xeon).", "r²SCAN optical spectrum in VASP, 4 runs (100 atoms): 439 to 1,228 s each on 16 vCPUs (AMD EPYC, Intel Xeon).", "r²SCAN response to a field in VASP, 2 runs (100 atoms): 3,239 to 5,420 s each on 16 vCPUs (AMD EPYC, Intel Xeon).", "r²SCAN+rVV10 force constants in VASP (100 atoms): 636 s on 16 vCPUs (Intel Xeon)."]}